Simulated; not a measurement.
{"fragment": "H", "formula": "H", "covered_by": "H*, 9 in the cell, or 7.2 a nm²", "face": "tetragonal WSi₂(112)", "about": "Part of a network of reactions for the thermal atomic layer deposition of WSi2 on itself. The slab was cut from the crystal at rev-vdW-DF2's lattice (a = 3.226, c = 7.858 Å), and is 8.4 Å thick, with its lowest 57% of atoms held and Si outermost. In rev-vdW-DF2 it had the lowest surface energy of 19 endings of 9 low-index faces that aren't polar, each in its smallest cell, at chemical potentials midway between those of the film's equilibria with its two neighbouring solids. In rev-vdW-DF2's tests of this slab with Cl, CO and an adatom, a finer k-mesh than the energies' moved an energy of adsorption by up to 0.005 eV (0.3%), a wider cell (where the site was the same) by 0.04 eV (2.4%), and more held layers by 0.09 eV (5.5%), where the percentages are of those energies' mean size. Its outer atoms shift off their symmetric places, in patterns that lie within 0.02 eV a cell of one another. The film is taken to be this form of the crystal, though it may grow in another, or be amorphous.", "method": "Plane-wave PAW DFT in our DFT code. rev-vdW-DF2 made the structures and vibrations, from starts that learned potentials proposed, and r²SCAN+rVV10, optB88-vdW and RPBE are single points on those structures. optB88-vdW is close kin to rev-vdW-DF2, so their agreement shows little. RPBE has no dispersion, so it binds large fragments too weakly, to the slab and to each other. A star marks what is adsorbed. Energies are electronic, with no zero-point energy unless they say so. PET-MAD ran with D3 dispersion. The slab is W24Si60, with its lowest 48 atoms held, in a cell of 1.24 nm² by 22.5 Å, with a dipole correction. Its k-mesh is 2×2 shifted for structures and 3×3 for energies, which are extrapolated from a Gaussian smearing of 0.2 eV. Each energy had a search for lower electronic states. rev-vdW-DF2's also tested for a magnet, and the other methods have spin only where it found one. In a bond or a structure the slab's atoms are marked (s) and the layer's (l), and z is from the slab's highest atom under the layer alone. Atoms count as bonded within 1.22 times the sum of their covalent radii plus 0.1 Å, and hollows of different stacking aren't told apart. Wavenumbers are with the slab held still, so by the reduced mass the stretch of a bond to one of its atoms is too low, by up to about half where that atom is much the lighter. The layer is held still too, so the stretch of a heavy atom's bond to one of its light atoms can be several times too low. The layer's copies are spectators, and whatever the equation names is added to them. Every structure has that same count, which stay whole on the slab but are arranged anew, and its energy is taken against the layer alone, as its own search arranged it, which needn't be the lowest way. What is added can squeeze the spectators into the rest of a small cell, which can cost more than on a wide face at this coverage. Only a metal atom that is added, bare or in a complex, may bond to spectators, and not if one of its ligands is their like. Any other bond to one counts as another species, and so as another step. Whether such a layer would form, or last at a process's temperature, isn't tested here.", "the_layer_alone_in_rev-vdW-DF2": {"copies_by_their_bonds": {"H to 1 Si": 6, "H to 1 W": 3}}, "known_errors": ["Against 9 binding energies of H, O and small molecules on Ru, Rh and Ir, derived from measurements, the mean absolute error was 0.33 eV (29% of the mean size) in rev-vdW-DF2, 0.49 (43%) in r²SCAN+rVV10, 0.33 (29%) in optB88-vdW and 0.29 (25%) in RPBE. In rev-vdW-DF2, all of them were too strong. RPBE's error is mostly that of NH₃ and two alkanes, which it binds too weakly or not at all. In rev-vdW-DF2, 7 differences between them of over 0.2 eV (0.61 on average) were 25% off, and 100% had the right sign. So rev-vdW-DF2 missed our pass mark (0.2 eV and 25%, with differences under 50% off and 85% right in sign). Trends between faces are barely tested. No measured case had a halogen, a precursor or a large ligand, or was on Mo or a compound.", "That check is of clean faces. Among spectators only two values were checked, water's binding among O on Ru and CO's barrier to burning among O on Rh (with 0.44 of a layer, against the measured 0.5), and the mean absolute error was 0.18 eV (20% of the mean size) in rev-vdW-DF2, 0.33 (37%) in r²SCAN+rVV10, 0.18 (21%) in optB88-vdW and 0.27 (30%) in RPBE. These are too few for a pass.", "A lower arrangement may exist. A fragment that is no step's reactant has seldom had such a start.", "Of 161 random states and tops on covered faces, a search twice as long from another seed found one lower by over 0.1 eV for 29 (18%), by 1.12 eV at most, and only a higher one for 25. It found one for 1 of the 2 that had none.", "In 14 random cases with no spin in the narrower cells, VASP's r²SCAN+rVV10 gave the saddles' heights over their two ends within 0.008 eV of this program's on average (1.0% of their mean size), and 0.04 eV at worst."], "search": "The learned potential PET-MAD relaxed 68 starts, and then 32 changes to the lowest. Some were set aside, as a spectator rose out of contact with the slab (6 starts). Another learned potential relaxed the lowest again. DFT relaxed 4 of the proposed structures.", "reaction": "0.5 H2(g) → H*", "its_energy_eV": {"covered": {"rev-vdW-DF2": -0.35, "r²SCAN+rVV10": -0.44, "optB88-vdW": -0.32, "RPBE": -0.24, "range": "0.20 eV, 59% of their mean size (0.12 eV without RPBE)", "signs": "agree"}, "clean": {"rev-vdW-DF2": -0.57, "r²SCAN+rVV10": -0.68, "optB88-vdW": -0.58, "RPBE": -0.52}}, "rise_from_the_clean_face_eV": {"rev-vdW-DF2": 0.22, "r²SCAN+rVV10": 0.24, "optB88-vdW": 0.27, "RPBE": 0.28, "range": "0.06 eV, 24% of their mean size (0.05 eV without RPBE)", "signs": "agree"}, "in_rev-vdW-DF2": {"bonded": "H to 1 Si", "bonded_on_the_clean_face": "H to 1 Si", "bonds_to_the_slab_Å": {"H1–Si(s)": [1.5]}, "bader_charge_e": -0.63, "work_function_eV": {"the_layer_alone": 4.82, "with_it": 4.78}, "wavenumbers_cm-1": "514 757 2061", "to_the_nearest_spectators_Å": ["H1–H(l) 2.27", "H1–H(l) 2.70", "H1–H(l) 4.54"], "structure_Å": "H1 0.00 0.00 1.48; Si(s) 0.15 0.00 -0.01; H(l) 1.27 1.57 0.45; H(l) -1.83 -1.69 0.44; H(l) 3.26 -3.16 1.50"}, "run_times": ["a search for a fragment's layers with the learned potential PET-MAD (113 atoms): 2,451 s on 16 vCPUs (AMD EPYC).", "anneals by molecular dynamics, and relaxations with a learned potential, and not DFT (93 atoms): 118 s on one shared H100.", "relaxations with a learned potential, and not DFT, 2 runs (93 to 94 atoms): 1 to 2 s each on one shared H100.", "rev-vdW-DF2 relaxation of a slab in our DFT code, 9 runs (93 to 94 atoms): 45 to 109 s each on 16 vCPUs (AMD EPYC).", "rev-vdW-DF2 single point on a slab in our DFT code, with a search for lower electronic states, 4 runs (93 to 94 atoms): 15 to 523 s each on 16 vCPUs (AMD EPYC, Intel Xeon).", "a search for a fragment's poses with the learned potential PET-MAD (85 atoms): 98 s on 16 vCPUs (AMD EPYC).", "a search for a fragment's poses among spectators with the learned potential PET-MAD (94 atoms): 214 s on 16 vCPUs (AMD EPYC).", "r²SCAN+rVV10 single point on a slab in our DFT code, with a search for lower electronic states, 2 runs (93 to 94 atoms): 105 to 382 s each on 16 vCPUs (AMD EPYC, Intel Xeon).", "optB88-vdW single point on a slab in our DFT code, with a search for lower electronic states, 2 runs (93 to 94 atoms): 31 to 36 s each on 16 vCPUs (AMD EPYC).", "RPBE single point on a slab in our DFT code, with a search for lower electronic states, 2 runs (93 to 94 atoms): 29 to 37 s each on 16 vCPUs (AMD EPYC).", "rev-vdW-DF2 force constants of an adsorbate by finite differences in our DFT code (94 atoms): 55 s on 16 vCPUs (AMD EPYC)."]}